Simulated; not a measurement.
{"formula": "Fe3Pt4Cu2", "space_group": "C2/m", "property": "magnetocrystalline anisotropy and orbital moments", "method": {"name": "r²SCAN with spin–orbit coupling, in the projected form, by second variation, summed by tetrahedra, without the spins' canting", "program": "dft", "known_error": "On 20 ferromagnetic metals in our tests, given their measured structures and orders, it had the measured easy direction for 16 and the anisotropy constant within a factor of two for 10, but another order can reverse its sign. r²SCAN has no unique form for spins that can tilt. On 60 random magnets with small cells, in the DFT code but with smearing, older PAW data and coarser k-meshes, the spin–orbit part in its multicollinear form, which we trust less, differed from the projected form's by a median of 21%, and had the other sign for 6."}, "notes": ["The anisotropy field is 2K/M, the magnetic hardness is √(K/μ₀M²), and the bound on the energy product is for a coercivity as large as that field.", "With so heavy an element, second variation can be a third off a self-consistent result.", "The anisotropy is for 0 K, and includes the dipolar energy. We haven't tested the orbital moments against measurements.", "An element's sites are numbered as they come in the structure.", "The remaining notes are on the crystal's structure and ground state.", "r²SCAN puts the magnetic metals Cr, Fe and Co too low in energy beside many of their compounds, so one that has been made can seem unstable, most of all where that element is among its competing phases.", "r²SCAN can give a metal moments that are too large, or that the real one lacks, and can choose the wrong order."], "values": {"anisotropy_constant_MJ_per_m3": 0.46, "anisotropy_energy_meV_per_magnetic_atom": 0.12, "easy_axis": "[1 0 0.27]", "hard_axis": "[0.02 0 1]", "direction_is_clear_of_the_k_point_error": true, "anisotropy_field_T": 1.1, "magnetic_hardness_parameter": 0.73, "bound_on_the_energy_product_kJ_per_m3": 213, "spin_magnetisation_T": 1.03, "orbital_moments_μB": {"spins along [1 0 0.27]": {"Fe1": 0.076, "Fe2": 0.066, "Pt1": 0.071, "Pt2": 0.063, "Cu": -0.001}, "spins along b": {"Fe1": 0.063, "Fe2": 0.063, "Pt1": 0.082, "Pt2": 0.064, "Cu": -0.003}}}, "structure": {"cell": {"a": 8.19, "b": 3.889, "c": 8.019, "beta": 106.4}, "sites": [["Fe", "2a", 0, 0, 0], ["Fe", "4i", 0.343, 0, 0.4377], ["Pt", "4i", 0.0178, 0, 0.3364], ["Pt", "4i", 0.3385, 0, 0.1098], ["Cu", "4i", 0.3224, 0, 0.772]], "relaxed_in": "r²SCAN", "starting_structure": "a calculated one from the Alexandria database"}, "ground_state": {"method": "r²SCAN", "program": "dft", "energy_above_hull_meV_per_atom": 28, "magnetic_order": "ferromagnetic"}, "notes_on_the_results": {"notes": ["Spin–orbit coupling is added to the collinear state by second variation. In r²SCAN the spin moments within atomic spheres are Fe1 3.38, Fe2 3.22, Pt1 0.36, Pt2 0.30, Cu 0.05 μB. The magnetic atoms are taken to be those of Fe1 and Fe2.", "The easiest direction is [1 0 0.27]. Spins along b cost 0.116 meV per magnetic atom more, and along [0.02 0 1], the hardest, 0.293. The barrier between the first two is K = 0.46 MJ/m³, to within about 0.08 from the k-points and how they are summed.", "In meV per magnetic atom, the energy along b less that along [1 0 0.27] is made of +0.090 from spin–orbit coupling in second variation with smearing, +0.009 from removing the smearing and +0.017 from the dipolar fields between the atoms (without a sample's shape). Half the change in each element's spin–orbit energy is Fe +0.020, Pt +0.057, Cu −0.087. That splits what two elements cause together equally between them, and would add up to the first part if second order were exact. Here the shares add up to −0.010, which is far from it, so they are at best a rough guide to which element causes the anisotropy.", "Orbital moments are means over a site's atoms, projected on orthogonalised (Löwdin) atomic orbitals, in second variation, and positive where parallel to the atom's spin.", "The dipolar part is summed over the spin density of the run without spin–orbit coupling. It leaves out each atom's field on itself, taking an atom to be all the points that lie nearest to it. With touching spheres as the atoms, it would be +0.016 meV per magnetic atom, in place of +0.017.", "In its projected form, r²SCAN sees the spin density only along the direction that is being tested, so a tilt of the spins away from that direction has no exchange field. Symmetry lets the spins cant when they lie along some of these directions. The projected form leaves out the energy of that canting, which can exceed the whole anisotropy, and reverse its sign.", "The finest k-mesh has 8,100 points. The directions' energies are summed on it by tetrahedra, which have no smearing but converge more slowly with the k-mesh. The density, the spin and orbital moments and the elements' shares have a Gaussian smearing of 0.1 eV. The PAW data and the cutoff, of 627 eV, are the defaults of the DFT code."]}, "run_times": {"this_property": ["r²SCAN single point (9 atoms, 300 k-points, spin-polarised): 26 s on 8 vCPUs (Intel Xeon).", "NumPy and SciPy, dipolar sum over the spin density: 4 s on 8 vCPUs (Intel Xeon).", "r²SCAN single point with force-theorem magnetic anisotropy, continued from the converged state, 3 runs (9 atoms, 300 k-points, spin-polarised): from 84 s to 17 min (8,100-point k-mesh for the non-self-consistent bands) on 8 vCPUs (Intel Xeon), summing to 23 min.", "Together these used 3.2 vCPU-hours."]}}